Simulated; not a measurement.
{"formula": "MgSiO3", "space_group": "C2/c", "property": "point defect", "of": {"defect": "O vacancy", "site": ["O", "8f", 0.1211, 0.2656, 0.1322]}, "method": {"name": "HSE06 supercell at one k-point, with the atoms held where r²SCAN left them after a search in PBEsol, and corrected for its size", "program": "VASP 6.6.1, with our DFT code for the band gap and the permittivities, and pydefect 0.10.1 for the correction", "known_error": "Seven anion vacancies' levels were 0.5 eV from measured ones on average."}, "notes": ["Only the nearest neighbours are listed, so longer bonds may be left out.", "The remaining notes are on the crystal's structure and ground state.", "A real form can lie above another if it is made at high pressure or temperature. DFT can also misrank two forms, as r²SCAN puts rutile above anatase, and hcp Co above bcc.", "The gap in r²SCAN is typically 20 to 30% too narrow, by our tests."], "caution": "Some of these results are doubtful; see the notes after them.", "structure": {"cell": {"a": 9.39, "b": 8.818, "c": 4.993, "beta": 102.45}, "sites": [["Mg", "4e", 0, 0.0958, 0.25], ["Mg", "4e", 0, 0.7286, 0.25], ["Si", "8f", 0.2017, 0.4095, 0.2853], ["O", "8f", 0.1211, 0.2656, 0.1322], ["O", "8f", 0.1218, 0.0916, 0.6408], ["O", "8f", 0.1469, 0.4419, 0.5785]], "relaxed_in": "r²SCAN", "starting_structure": "a calculated one from the Materials Project"}, "values": {"host_band_gap_eV": 6.64, "stable_charges": [2, 0], "further_charges_may_be_stable": true, "transition_levels": [{"charges": "+2/0", "above_valence_band_eV": 2.98, "below_conduction_band_eV": 3.65}]}, "ground_state": {"method": "r²SCAN", "program": "our DFT code", "energy_above_hull_meV_per_atom": 9, "magnetic_order": "none"}, "notes_on_the_results": {"notes": ["Charges from +2 to 0 were calculated, in a supercell of 80 atoms whose images lie 9.6 Å apart. There, at one mean-value k-point, away from Γ, VASP relaxed eight defect structures with PBEsol, and then, with r²SCAN, the best at each charge that the defect held. A relaxation stops, often at its first step in the second functional, once it is predicted to gain under 4 meV more in the first or 8 meV in the second, and that gain is counted. One that runs out of steps may have up to 50 meV left. The size correction (after Kumagai and Oba) uses a static permittivity of 6.1 to 8.3 by axis. Of three sites it is on the one that is lowest at a charge of +2, by 0.67 and 1.01 eV in PBEsol. Its other charges were started only there, and on another site its levels may differ.", "VASP then ran HSE06 on three of the defect's structures and on the perfect cell, with the atoms held. Those are the states that were stable in r²SCAN or might become so, and the hybrid hasn't tested any other charge. The valence-band top is the perfect cell's highest level, moved by r²SCAN's step from its k-point to the true top, and the gap of 6.6 eV is HSE06's by our DFT code.", "As the Fermi level rises through the gap, the defect's charge goes from +2 to 0. (+2/0) lies 2.98 eV above the valence-band top and 3.65 eV below the conduction-band bottom. It takes more than one electron at once (negative U), and there the charge +1 lies 0.19 eV higher. No negative state was found to be stable in the gap.", "Counting from the valence-band top, the study from r²SCAN's energies, in the same gap, has (+2/0) at 2.91 eV.", "At a charge of +2, one Si atom nearby moves 1.2 Å away from the site, and then has 4 O at 1.59 to 1.79 Å. At a charge of 0, its nearest Si (at first 1.59 Å away) moves about 0.15 Å inwards.", "No run was made at a negative charge, since the search stops where PBEsol shows no level of the defect's own for more electrons, so such a state isn't ruled out.", "HSE06 often makes so wide a gap too narrow, by a few tenths of an eV or, in the widest, by over 2 eV, so levels may lie further from one edge or both than is given, and one just inside the true gap may be missed.", "The remaining notes are on the crystal's structure and ground state.", "The crystal lies 9 meV per atom above another structure of this formula, a measured one (COD 1548551) in space group P2_1/c."]}, "run_times": {"this_property": ["Our DFT code, r²SCAN single point (20 atoms, 48 k-points): 9 s on 4 vCPUs (AMD EPYC).", "Our DFT code, HSE06 single point with band energies (20 atoms, 36 k-points, bands at 1 k-point): 38 s on 16 vCPUs (AMD EPYC).", "Our DFT code, r²SCAN single point with band energies (20 atoms, 90 k-points, bands at 4 k-points): 12 s on 4 vCPUs (AMD EPYC).", "Our DFT code, r²SCAN DFPT Γ-point phonons, permittivity and Born charges with their ground state (20 atoms, 48 k-points, further k-points of its own for the field's response): 43 s on 16 vCPUs (AMD EPYC).", "pydefect, finite-size charge corrections, 10 runs: 2 to 4 s each on 4 vCPUs, summing to 27 s.", "Its runs, timed or not, include those on the perfect crystal, and the semilocal search for the defect's structures."]}}